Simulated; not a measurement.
{"formula": "Ag6Sn", "space_group": "R-3m", "property": "Bader charges", "method": {"name": "r²SCAN, with Bader's analysis of the density", "program": "our DFT code", "known_error": "In our tests on over 100 crystals, our DFT code's and VASP's mean charges of an element differed by 0.01 e in the median, and by about 0.3 e at most, in perchlorates, where our DFT code's match a calculation with all the electrons."}, "notes": ["Sites are numbered by element in the order of the structure's list, and are given only where an element's atoms differ by 0.05 e or more.", "A Bader charge is not an oxidation state: in a salt it's usually smaller, and in an alloy it also counts how the atoms share the space.", "Our own script averages the atoms' charges, and gives any maximum of the density on a bond between two like atoms of a non-metal or metalloid to those atoms.", "Electrons between the atoms, as in an electride, count as an atom's unless the density has a maximum there.", "The values leave out spin–orbit coupling.", "The remaining notes are on the crystal's structure and ground state.", "r²SCAN puts grey tin, the reference for Sn, about 0.1 eV per atom too far below white tin, the metal (against the real difference in Mehl et al., arXiv:2010.07168). So a metal's formation energy can be about 0.1 eV too high for each Sn atom, as our fit to measured intermetallics also finds, with a wide scatter. That changes its energy above the hull only where elemental Sn is a competing phase."], "values": {"mean_charges_e": {"Ag": -0.04, "Sn": 0.27}, "charges_of_unlike_sites_e": {"Ag1": -0.03, "Ag2": -0.1, "Ag3": 0.0}, "mean_basin_volumes_Å3": {"Ag": 17.9, "Sn": 20.4}}, "structure": {"cell": {"a": 4.687, "c": 20.115}, "sites": [["Ag", "6c", 0, 0, 0.1443], ["Ag", "6c", 0, 0, 0.285], ["Ag", "6c", 0, 0, 0.4308], ["Sn", "3a", 0, 0, 0]], "relaxed_in": "r²SCAN", "starting_structure": "a calculated one from the Alexandria database"}, "ground_state": {"method": "r²SCAN", "program": "our DFT code", "energy_above_hull_meV_per_atom": 37, "magnetic_order": "none"}, "run_times": {"this_property": ["Our DFT code, r²SCAN single point with Bader charges (7 atoms, 864 k-points): 20 s on 4 vCPUs (Intel Xeon)."]}}